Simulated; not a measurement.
{"formula": "Bi2WO6", "space_group": "Pca2_1", "property": "Seebeck coefficient against doping and temperature", "of": {"carriers": "holes"}, "method": {"name": "Boltzmann equation at a constant relaxation time, on r²SCAN's bands with spin–orbit coupling", "program": "The DFT code and BoltzTraP2 26.3.1", "known_error": "In our only tests with gaps over 1 eV in r²SCAN, on three oxides and TiCoSb, whose gaps reach 2.2 eV, it fell short of all 14 measured coefficients, typically by a third. Our checks add no k-points between the lines that a note describes, so a value can occasionally be off by several times what they show, above all where many bands cross near an edge, as in a supercell."}, "notes": ["Each mass is that of one parabolic band with as many holes and the same conductivity or Seebeck coefficient.", "The values without an axis are for grains of all orientations side by side.", "While one sign of carrier conducts, the coefficient depends on how the relaxation time changes with energy, and not on its length. The second set of values has scattering in proportion to the density of states, which in doped crystals missed measurements by more, nearly always falling short, and sometimes had the wrong sign.", "Doping only moves the Fermi level in the static crystal's bands, which is crude at 10²¹ per cm³. Phonon drag and polarons are left out, and whether the crystal can be so doped or so heated isn't calculated."], "caution": "Some of these results are doubtful; see the notes after them.", "structure": {"cell": {"a": 5.48, "b": 16.569, "c": 5.5}, "sites": [["Bi", "4a", 0.0228, 0.0768, 0], ["Bi", "4a", 0.0242, 0.5768, 0.4917], ["W", "4a", -0.0042, 0.7503, 0.0297], ["O", "4a", 0.0701, 0.1422, 0.6092], ["O", "4a", 0.0755, 0.643, 0.0977], ["O", "4a", 0.2149, 0.7694, 0.7952], ["O", "4a", 0.2283, 0.2688, 0.8498], ["O", "4a", 0.2356, 1.0003, 0.2863], ["O", "4a", 0.2352, 0.5005, 0.7766]], "relaxed_in": "r²SCAN", "starting_structure": "a measured one from the Crystallography Open Database"}, "values": {"net_doping_per_cm3": [1e+18, 1e+19, 1e+20, 1e+21], "seebeck_coefficient_microvolt_per_K": {"300 K": [689, 491, 295, 122], "600 K": [774, 576, 378, 187], "900 K": [820, 622, 424, 229]}, "seebeck_coefficient_with_scattering_by_density_of_states_microvolt_per_K": {"300 K": [641, 443, 246, 69], "600 K": [720, 522, 324, 136], "900 K": [774, 575, 377, 186]}, "seebeck_coefficient_by_axis_microvolt_per_K": {"a": {"300 K": [702, 504, 307, 127], "600 K": [798, 600, 403, 215], "900 K": [855, 656, 458, 265]}, "b": {"300 K": [679, 481, 284, 107], "600 K": [748, 550, 352, 156], "900 K": [781, 582, 384, 185]}, "c": {"300 K": [703, 505, 311, 150], "600 K": [803, 605, 408, 216], "900 K": [846, 648, 450, 254]}}, "conductivity_over_relaxation_time_1e18_per_ohm_m_s": {"300 K": [0.0066, 0.065, 0.65, 5.8], "600 K": [0.0051, 0.051, 0.51, 4.6], "900 K": [0.004, 0.04, 0.4, 3.8]}, "conductivity_over_relaxation_time_by_axis_1e18_per_ohm_m_s": {"a": {"300 K": [0.0041, 0.041, 0.41, 4.0], "600 K": [0.0036, 0.036, 0.36, 3.5], "900 K": [0.0033, 0.033, 0.33, 3.2]}, "b": {"300 K": [0.011, 0.11, 1.1, 9.5], "600 K": [0.0078, 0.078, 0.77, 6.6], "900 K": [0.0053, 0.053, 0.52, 4.6]}, "c": {"300 K": [0.0041, 0.041, 0.41, 4.0], "600 K": [0.0039, 0.039, 0.39, 3.8], "900 K": [0.0035, 0.035, 0.35, 3.4]}}, "fermi_level_below_the_valence_band_top_eV": {"300 K": [-0.15, -0.09, -0.02, 0.06], "600 K": [-0.35, -0.23, -0.11, 0.02], "900 K": [-0.58, -0.4, -0.22, -0.03]}, "conductivity_mass_in_electron_masses": {"300 K": [4.3, 4.3, 4.3, 4.8], "600 K": [5.5, 5.5, 5.6, 6.1], "900 K": [7.0, 7.0, 7.0, 7.5]}, "seebeck_mass_in_electron_masses": {"300 K": [4.6, 4.5, 4.5, 4.6], "600 K": [4.4, 4.4, 4.4, 4.3], "900 K": [4.2, 4.2, 4.2, 4.1]}, "highest_power_factor_over_relaxation_time_1e10_W_per_m_K2_s": {"300 K": 8.8, "600 K": 16, "900 K": 20}, "doping_at_that_power_factor_per_cm3": {"300 K": 7e+20, "600 K": 1e+21, "900 K": 1e+21}, "seebeck_coefficient_at_that_power_factor_microvolt_per_K": {"300 K": 144, "600 K": 187, "900 K": 229}, "gap_of_these_bands_eV": 2.5}, "ground_state": {"method": "r²SCAN", "program": "dft", "energy_above_hull_meV_per_atom": 0, "magnetic_order": "none"}, "notes_on_the_results": {"notes": ["The bands have a gap of 2.50 eV, against a gap of 2.57 eV without spin–orbit coupling.", "The sums count the calculated bands' states within 1.2 eV of the band edges, with BoltzTraP2's limit on the Fermi function's argument (fd._FD_XMAX) set to 60. For the second set, our script finds the mean squared velocity at each energy in bins of 0.005 meV, on up to eight randomly shifted k-meshes.", "BoltzTraP2 interpolated the bands from 540 k-points that symmetry leaves distinct, and misses further points near the edges by about 1 meV. The crystal's lattice planes lie up to 16.6 Å apart, so each k-point near a band edge was put on a line of 16 across the zone, at right angles to those planes. As a check, the sums were repeated with lines of half as many, and with a Fourier series that is smoother from one line to the next, each time with other random shifts. That changes the given tables of Seebeck coefficients and conductivities by 4% or less, with a coefficient's size taken as at least 86 μV/K and at most 500.", "The highest power factor is sought among the dopings of 10¹⁷ to 10²¹ per cm³ that give the coefficient the carriers' own sign, and leave the Fermi level within 0.5 eV of the gap. At 600 and 900 K it is still rising at one of those limits.", "The remaining notes are on the crystal's structure and ground state.", "Without spin–orbit coupling, a wide gap in r²SCAN of an oxide of Bi is typically within about 10% of the measured edge of absorption."]}, "run_times": {"this_property": ["r²SCAN+SOC single point with band energies, 3 runs (36 atoms, 18 k-points): from 76 s (bands at 27 k-points) to 2.9 min (bands at 68 k-points) on 16 vCPUs (AMD EPYC), summing to 6.6 min.", "r²SCAN+SOC single point with band energies, 4 runs (36 atoms, 18 k-points): from 4.3 min to 11 min (both of those: bands at 100 k-points) on 16 vCPUs (Intel Xeon), summing to 29 min.", "BoltzTraP2, band interpolation and Boltzmann transport, 3 runs (36 atoms, 50 bands): from 47 s (288 irreducible k-points) to 81 s (540 irreducible k-points) on 4 vCPUs (Intel Xeon), summing to 3.4 min.", "Together these used 9.6 vCPU-hours."]}}